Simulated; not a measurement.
{"series": "Ions by the loss of Cp from MoCp(CO)ₙ(NO), in the gas", "what_changes": "the number of CO ligands, n", "about": "These values are gathered from the members' own records, and the series may have further members that aren't given here. A pair of members is compared in the methods that have both. The methods disagree on it if two put it in opposite orders, each by more than any stated margin, and it's otherwise too close to tell if one is within that margin. Signs are counted likewise. A percentage is null where the mean size is within the margin. Agreement between methods doesn't show that they're right.", "quantities": [{"quantity": "the threshold at 0 K of dissociative attachment, with the electron on what is lost, in eV", "methods_and_checks": ["A threshold is the least energy that an electron has to bring for the parts at rest, with no barrier or resonance calculated, and a negative one means that the step gives out energy. Single points in PySCF, in a triple-zeta basis with diffuse functions (quadruple zeta for CCSD(T)), on ωB97X-D3(BJ) structures, with a shared spin–orbit shift and, unless the value is vertical, zero-point energy. A member may never have been made. Each ion has the lowest form that any start reached. Other isomers weren't searched for, and may lie lower. Thresholds of attachment aren't checked against measurements."], "members": [{"member": "e⁻ + MoCp(NO) → Mo(NO) + Cp⁻", "note": "The methods disagree on the spin of MoCp(NO): the singlet is lower in B2GP-PLYP-D3(BJ), by up to 0.89 eV. The relaxed MoCp(NO) is taken as the triplet in every method. In ωB97M-V, MoCp(NO) is a mixture of spins (⟨S²⟩ is 2.17, against 2.00 for a pure triplet), and no energy is corrected for that. Its own record has more doubts.", "ωB97M-V": 1.85, "PBE0-D3(BJ)": 1.77, "r²SCAN-D4": 1.72, "B2GP-PLYP-D3(BJ)": 1.98, "CCSD(T)": 2.0}, {"member": "e⁻ + MoCp(CO)(NO) → Mo(CO)(NO) + Cp⁻", "note": "The double hybrid lies 1.00 eV outside the other functionals' range for this value. Either side may be wrong, as where one determinant describes a species badly. The quartet of Mo(CO)(NO) lies too close to its doublet to be sure of its spin. Its own record has more doubts.", "ωB97M-V": 2.79, "PBE0-D3(BJ)": 2.68, "r²SCAN-D4": 2.62, "B2GP-PLYP-D3(BJ)": 3.79}, {"member": "e⁻ + MoCp(CO)2(NO) → Mo(CO)2(NO) + Cp⁻", "note": "The double hybrid lies 0.87 eV outside the other functionals' range for this value. Either side may be wrong, as where one determinant describes a species badly. In the reference determinant of B2GP-PLYP-D3(BJ), Mo(CO)2(NO) is a mixture of spins (⟨S²⟩ is 1.24, against 0.75 for a pure doublet), which makes B2GP-PLYP-D3(BJ) less sure.", "ωB97M-V": 3.34, "PBE0-D3(BJ)": 3.21, "r²SCAN-D4": 3.13, "B2GP-PLYP-D3(BJ)": 4.21}], "agreement": {"margin": 0.05, "all methods": {"on_each_member's_sign": {"agree": 3, "disagree": 0}, "on_each_pair's_order": {"agree": 3, "disagree": 0}}, "PBE0-D3(BJ) against ωB97M-V": {"on_each_member's_sign": {"agree": 3, "disagree": 0}, "on_each_pair's_order": {"agree": 3, "disagree": 0}, "mean_difference": -0.107, "mean_absolute_difference_as_percent_of_the_mean_size": 4.0, "mean_absolute_difference_in_changes_between_members_as_percent_of_their_mean_size": 3.4}, "r²SCAN-D4 against ωB97M-V": {"on_each_member's_sign": {"agree": 3, "disagree": 0}, "on_each_pair's_order": {"agree": 3, "disagree": 0}, "mean_difference": -0.17, "mean_absolute_difference_as_percent_of_the_mean_size": 6.4, "mean_absolute_difference_in_changes_between_members_as_percent_of_their_mean_size": 5.4}, "B2GP-PLYP-D3(BJ) against ωB97M-V": {"on_each_member's_sign": {"agree": 3, "disagree": 0}, "on_each_pair's_order": {"agree": 3, "disagree": 0}, "mean_difference": 0.667, "mean_absolute_difference_as_percent_of_the_mean_size": 25.1, "mean_absolute_difference_in_changes_between_members_as_percent_of_their_mean_size": 58.4}}}, {"quantity": "the threshold at 0 K of dissociative ionisation, in eV", "methods_and_checks": ["A threshold is the least energy that an electron has to bring for the parts at rest, with no barrier or resonance calculated, and a negative one means that the step gives out energy. Single points in PySCF, in a triple-zeta basis with diffuse functions (quadruple zeta for CCSD(T)), on ωB97X-D3(BJ) structures, with a shared spin–orbit shift and, unless the value is vertical, zero-point energy. A member may never have been made. Each ion has the lowest form that any start reached. Other isomers weren't searched for, and may lie lower. The check that follows covers only the members that are marked as within it. On 16 measured thresholds of dissociative ionisation (of halomethanes, three hydrides and three carbonyls), ωB97M-V is off by a mean of 0.25 eV (2.1%), which passes the limit of 3% that was set beforehand, as do its trends."], "members": [{"member": "e⁻ + MoCp(CO)(NO) → Mo(CO)(NO)⁺ + Cp + 2 e⁻", "note": "The double hybrid lies 1.19 eV outside the other functionals' range for this value. Either side may be wrong, as where one determinant describes a species badly. In ωB97M-V, Mo(CO)(NO)⁺ is a mixture of spins (⟨S²⟩ is 2.25, against 2.00 for a pure triplet), and no energy is corrected for that.", "ωB97M-V": 11.46, "PBE0-D3(BJ)": 11.57, "r²SCAN-D4": 11.62, "B2GP-PLYP-D3(BJ)": 12.82}, {"member": "e⁻ + MoCp(CO)2(NO) → Mo(CO)2(NO)⁺ + Cp + 2 e⁻", "ωB97M-V": 11.67, "PBE0-D3(BJ)": 11.73, "r²SCAN-D4": 11.71, "B2GP-PLYP-D3(BJ)": 12.08}], "agreement": {"margin": 0.05, "all methods": {"on_each_member's_sign": {"agree": 2, "disagree": 0}, "on_each_pair's_order": {"agree": 0, "disagree": 1}}, "PBE0-D3(BJ) against ωB97M-V": {"on_each_member's_sign": {"agree": 2, "disagree": 0}, "on_each_pair's_order": {"agree": 1, "disagree": 0}, "mean_difference": 0.085, "mean_absolute_difference_as_percent_of_the_mean_size": 0.7, "mean_absolute_difference_in_changes_between_members_as_percent_of_their_mean_size": 23.8}, "r²SCAN-D4 against ωB97M-V": {"on_each_member's_sign": {"agree": 2, "disagree": 0}, "on_each_pair's_order": {"agree": 1, "disagree": 0}, "mean_difference": 0.1, "mean_absolute_difference_as_percent_of_the_mean_size": 0.9, "mean_absolute_difference_in_changes_between_members_as_percent_of_their_mean_size": 57.1}, "B2GP-PLYP-D3(BJ) against ωB97M-V": {"on_each_member's_sign": {"agree": 2, "disagree": 0}, "on_each_pair's_order": {"agree": 0, "disagree": 1}, "mean_difference": 0.885, "mean_absolute_difference_as_percent_of_the_mean_size": 7.7, "mean_absolute_difference_in_changes_between_members_as_percent_of_their_mean_size": 452.4}}}, {"quantity": "the threshold at 0 K of dissociative attachment, with the electron on what remains, in eV", "methods_and_checks": ["A threshold is the least energy that an electron has to bring for the parts at rest, with no barrier or resonance calculated, and a negative one means that the step gives out energy. Single points in PySCF, in a triple-zeta basis with diffuse functions (quadruple zeta for CCSD(T)), on ωB97X-D3(BJ) structures, with a shared spin–orbit shift and, unless the value is vertical, zero-point energy. A member may never have been made. Each ion has the lowest form that any start reached. Other isomers weren't searched for, and may lie lower. Thresholds of attachment aren't checked against measurements."], "members": [{"member": "e⁻ + MoCp(CO)(NO) → Mo(CO)(NO)⁻ + Cp", "note": "In ωB97M-V, Mo(CO)(NO)⁻ is a mixture of spins (⟨S²⟩ is 0.69, against 0.00 for a pure singlet), and no energy is corrected for that.", "ωB97M-V": 3.4, "PBE0-D3(BJ)": 3.2, "r²SCAN-D4": 3.05, "B2GP-PLYP-D3(BJ)": 3.67}, {"member": "e⁻ + MoCp(CO)2(NO) → Mo(CO)2(NO)⁻ + Cp", "ωB97M-V": 3.54, "PBE0-D3(BJ)": 3.28, "r²SCAN-D4": 3.09, "B2GP-PLYP-D3(BJ)": 3.52}], "agreement": {"margin": 0.05, "all methods": {"on_each_member's_sign": {"agree": 2, "disagree": 0}, "on_each_pair's_order": {"agree": 0, "disagree": 1}}, "PBE0-D3(BJ) against ωB97M-V": {"on_each_member's_sign": {"agree": 2, "disagree": 0}, "on_each_pair's_order": {"agree": 1, "disagree": 0}, "mean_difference": -0.23, "mean_absolute_difference_as_percent_of_the_mean_size": 6.6, "mean_absolute_difference_in_changes_between_members_as_percent_of_their_mean_size": 42.9}, "r²SCAN-D4 against ωB97M-V": {"on_each_member's_sign": {"agree": 2, "disagree": 0}, "on_each_pair's_order": {"agree": 0, "disagree": 0, "too_close_to_tell": 1}, "mean_difference": -0.4, "mean_absolute_difference_as_percent_of_the_mean_size": 11.5, "mean_absolute_difference_in_changes_between_members_as_percent_of_their_mean_size": 71.4}, "B2GP-PLYP-D3(BJ) against ωB97M-V": {"on_each_member's_sign": {"agree": 2, "disagree": 0}, "on_each_pair's_order": {"agree": 0, "disagree": 1}, "mean_difference": 0.125, "mean_absolute_difference_as_percent_of_the_mean_size": 4.2, "mean_absolute_difference_in_changes_between_members_as_percent_of_their_mean_size": 207.1}}}]}